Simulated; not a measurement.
{"formula": "Ca3Zn3In", "space_group": "C2/m", "property": "Bader charges", "method": {"name": "r²SCAN, with Bader's analysis of the density", "program": "our DFT code", "known_error": "In our tests on over 100 crystals, our DFT code's and VASP's mean charges of an element differed by 0.01 e in the median, and by about 0.3 e at most, in perchlorates, where our DFT code's match a calculation with all the electrons."}, "notes": ["Sites are numbered by element in the order of the structure's list, and are given only where an element's atoms differ by 0.05 e or more.", "A Bader charge is not an oxidation state: in a salt it's usually smaller, and in an alloy it also counts how the atoms share the space.", "Our own script averages the atoms' charges, and gives any maximum of the density on a bond between two like atoms of a non-metal or metalloid to those atoms.", "Electrons between the atoms, as in an electride, count as an atom's unless the density has a maximum there."], "structure": {"cell": {"a": 11.354, "b": 4.455, "c": 14.917, "beta": 109.47}, "sites": [["Ca", "4i", 0.0259, 0, 0.3809], ["Ca", "4i", 0.1073, 0, 0.9227], ["Ca", "4i", 0.2459, 0, 0.2274], ["Zn", "4i", 0.3817, 0, 0.4601], ["Zn", "4i", 0.4047, 0, 0.9231], ["Zn", "4i", 0.4591, 0, 0.7701], ["In", "4i", 0.2561, 0, 0.5987]], "relaxed_in": "r²SCAN", "starting_structure": "a calculated one from the Alexandria database"}, "values": {"mean_charges_e": {"Ca": 1.33, "Zn": -1.08, "In": -0.74}, "charges_of_unlike_sites_e": {"Zn1": -0.64, "Zn2": -1.33, "Zn3": -1.28}, "mean_basin_volumes_Å3": {"Ca": 16.6, "Zn": 32.2, "In": 31.4}}, "ground_state": {"method": "r²SCAN", "program": "our DFT code", "energy_above_hull_meV_per_atom": 57, "magnetic_order": "none"}, "run_times": {"this_property": ["Our DFT code, r²SCAN single point with Bader charges (14 atoms, 288 k-points): 23 s on 16 vCPUs (AMD EPYC)."]}}